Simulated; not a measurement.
{"formula": "CdAl2S4", "space_group": "Fd-3m", "property": "Seebeck coefficient against doping and temperature", "of": {"carriers": "holes"}, "method": {"name": "Boltzmann equation at a constant relaxation time, on HSE06's bands with spin–orbit coupling, as our own script fitted them to its levels and r²SCAN's", "program": "The DFT code and BoltzTraP2 26.3.1", "known_error": "In our only tests with gaps over 1 eV in r²SCAN, on three oxides and TiCoSb, whose gaps reach 2.2 eV, it fell short of all 14 measured coefficients, typically by a third."}, "notes": ["BoltzTraP2 interpolated the bands from 127 k-points that symmetry leaves distinct, and misses further points near the edges by about 1 meV.", "Each mass is that of one parabolic band with as many holes and the same conductivity or Seebeck coefficient.", "While one sign of carrier conducts, the coefficient depends on how the relaxation time changes with energy, and not on its length. The second set of values has scattering in proportion to the density of states, which in doped crystals missed measurements by more, nearly always falling short, and sometimes had the wrong sign.", "Doping only moves the Fermi level in the static crystal's bands, which is crude at 10²¹ per cm³. Phonon drag and polarons are left out, and whether the crystal can be so doped or so heated isn't calculated.", "The remaining notes are on the crystal's structure and ground state.", "A real form can lie above another if it is made at high pressure or temperature. DFT can also misrank two forms, as r²SCAN puts rutile above anatase, and hcp Co above bcc.", "The gap in r²SCAN is typically 20 to 30% too narrow, by our tests."], "caution": "Some of these results are doubtful; see the notes after them.", "structure": {"origin_choice": 2, "cell": {"a": 10.3}, "sites": [["Cd", "8a", 0.125, 0.125, 0.125], ["Al", "16d", 0.5, 0.5, 0.5], ["S", "32e", 0.2643, 0.2643, 0.2643]], "relaxed_in": "r²SCAN", "starting_structure": "a calculated one from the Materials Project"}, "values": {"net_doping_per_cm3": [1e+18, 1e+19, 1e+20, 1e+21], "seebeck_coefficient_microvolt_per_K": {"300 K": [692, 493, 296, 110], "600 K": [755, 557, 358, 162], "900 K": [789, 590, 392, 194]}, "seebeck_coefficient_with_scattering_by_density_of_states_microvolt_per_K": {"300 K": [643, 446, 256, 87], "600 K": [723, 524, 327, 135], "900 K": [761, 563, 365, 170]}, "conductivity_over_relaxation_time_1e18_per_ohm_m_s": {"300 K": [0.029, 0.29, 2.9, 29], "600 K": [0.027, 0.27, 2.7, 26], "900 K": [0.024, 0.24, 2.4, 22]}, "fermi_level_below_the_valence_band_top_eV": {"300 K": [-0.14, -0.08, -0.01, 0.08], "600 K": [-0.33, -0.21, -0.09, 0.05], "900 K": [-0.55, -0.37, -0.19, 0.01]}, "conductivity_mass_in_electron_masses": {"300 K": [0.97, 0.97, 0.97, 0.97], "600 K": [1.0, 1.0, 1.0, 1.1], "900 K": [1.2, 1.2, 1.2, 1.3]}, "seebeck_mass_in_electron_masses": {"300 K": [4.6, 4.6, 4.6, 4.1], "600 K": [3.8, 3.8, 3.8, 3.4], "900 K": [3.3, 3.3, 3.3, 3.1]}, "highest_power_factor_over_relaxation_time_1e10_W_per_m_K2_s": {"300 K": 39, "600 K": 68, "900 K": 85}, "doping_at_that_power_factor_per_cm3": {"300 K": 5e+20, "600 K": 8e+20, "900 K": 1e+21}, "seebeck_coefficient_at_that_power_factor_microvolt_per_K": {"300 K": 156, "600 K": 178, "900 K": 194}, "gap_of_these_bands_eV": 3.49}, "ground_state": {"method": "r²SCAN", "program": "dft", "energy_above_hull_meV_per_atom": 23, "magnetic_order": "none"}, "notes_on_the_results": {"notes": ["The bands are r²SCAN's, corrected by a fit to HSE06's own levels at 36 k-points. Near the edges the fit misses a point that is left out of it by about 6 meV, on average.", "The bands have a gap of 3.49 eV, against a gap of 2.97 eV in r²SCAN with spin–orbit coupling.", "Within 0.3 eV of their top, the valence bands have maxima at Γ (one valley, shared by 2 bands) and at Γ (one valley, 0.10 eV lower).", "The highest power factor is sought among the dopings of 10¹⁷ to 10²¹ per cm³ that give the coefficient the carriers' own sign, and leave the Fermi level within 0.5 eV of the gap. At 900 K it is still rising at one of those limits.", "The remaining notes are on the crystal's structure and ground state.", "The crystal lies 23 meV per atom above another structure of this formula, a measured one (COD 1537364) in space group I-4."]}, "run_times": {"this_property": ["r²SCAN+SOC single point with band energies, 5 runs (14 atoms, 4×4×4 k-mesh): from 6 s (bands at 3 k-points) to 21 s (bands at 72 k-points) on 16 vCPUs (Intel Xeon), summing to 70 s.", "Gaussian-process model of a hybrid's correction to the bands, 3 runs: 1 s each on 4 vCPUs (AMD EPYC), summing to 3 s.", "HSE06+SOC single point with band energies, 2 runs (14 atoms, 16 k-points, light settings): 47 s (bands at 15 k-points) and 87 s (bands at 18 k-points) on 16 vCPUs.", "BoltzTraP2, band interpolation and Boltzmann transport (14 atoms, 17 bands, 127 irreducible k-points): 4 s on 4 vCPUs (AMD EPYC).", "BoltzTraP2, band interpolation and search for valleys (14 atoms, 17 bands, 127 irreducible k-points): 2 s on 4 vCPUs (AMD EPYC).", "Together these used 55 vCPU-minutes."]}}